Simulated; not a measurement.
{"formula": "FeGe2", "space_group": "I4/mcm", "property": "relaxed structure and ground state", "method": {"name": "r²SCAN+rVV10", "program": "dft", "in_general": "The crystal is relaxed with density functional theory in a plane-wave PAW code, using r²SCAN+rVV10, with spin. That is r²SCAN, a meta-GGA functional, with the nonlocal rVV10 term for dispersion forces. DFT starts from a learned potential's guess (PET-MAD or PET-OMat) where that lies near the starting structure, and from the starting structure too where the guess goes far. A few collinear magnetic orders are tried wherever a moment survives, and the relaxation keeps the starting symmetry unless such an order lowers it. All this is at 0 K, for perfectly ordered crystals, without zero-point energy, spin–orbit coupling or a Hubbard U.", "caveats": ["In our tests, without rVV10, r²SCAN made most magnetic metals' net moments too large, a few by over half. A weak moment can be several times too large, and even a large one may not be real.", "r²SCAN puts the magnetic metals Cr, Fe and Co too low in energy beside many of their compounds, so one that has been made can seem unstable, most of all where that element is among its competing phases. In our tests, the formation energies of CoSb, Co₂P, Zr₂Co, HfCo₂, FeGe, FeSi and Cr₃Si lay about 0.1 to 0.2 eV per atom above measured ones, but those of Pt's alloys with Cr or Fe (CrPt₃, FePt, FePt₃ and Fe₃Pt) lay about as far below."]}, "notes": ["r²SCAN puts the magnetic metals Cr, Fe and Co too low in energy beside many of their compounds, so one that has been made can seem unstable, most of all where that element is among its competing phases. In our tests, the formation energies of CoSb, Co₂P, Zr₂Co, HfCo₂, FeGe, FeSi and Cr₃Si lay about 0.1 to 0.2 eV per atom above measured ones, but those of Pt's alloys with Cr or Fe (CrPt₃, FePt, FePt₃ and Fe₃Pt) lay about as far below.", "In our tests, without rVV10, r²SCAN made most magnetic metals' net moments too large, a few by over half. A weak moment can be several times too large, and even a large one may not be real."], "values": {"volume_Å3_per_atom": 14.11, "density_g_per_cm3": 7.89, "formation_energy_eV_per_atom": 0.058, "cohesive_energy_eV_per_atom": 4.29, "band_gap_eV": 0.0, "magnetic_order": "antiferromagnetic", "net_spin_moment_μB_per_formula_unit": 0.0, "largest_atomic_spin_moment_μB": 2.03}, "structure": {"cell": {"a": 5.884, "c": 4.889}, "sites": [["Fe", "4a", 0, 0, 0.25], ["Ge", "8h", 0.1551, 0.6551, 0]], "relaxed_in": "r²SCAN+rVV10", "starting_structure": "a calculated one from the Materials Project", "before_relaxation": {"space_group": "I4/mcm", "cell": {"a": 5.919, "c": 4.903}, "sites": [["Fe", "4a", 0, 0, 0.25], ["Ge", "8h", 0.1549, 0.6549, 0]]}}, "notes_on_the_results": {"notes": ["Relaxed FeGe₂: space group I4/mcm, 6 atoms in the primitive cell, 14.11 Å³ per atom, 7.89 g/cm³", "Neighbours: Fe has 2 Fe at 2.44 Å and 8 Ge at 2.54 Å. Ge has 4 Fe at 2.54 Å and 3 Ge (1 at 2.58 and 2 at 2.91 Å).", "Formation energy: 0.058 eV per atom, from ferromagnetic bcc Fe (space group Im-3m) and Ge (space group Fd-3m).", "Magnetism: antiferromagnetic, with no net moment. Spins are parallel out to 2.44 Å, and opposed in all of the Fe–Fe pairs at 4.16 Å and in all at 4.83 Å. The spins form alternating (100) layers, 2.9 Å apart. The moments within atomic spheres, whose radii are about 0.4 of each atom's shortest bond and so grow with it, are Fe ±2.03 μB.", "This is the lowest state found from 16 collinear starts. On the structure relaxed from parallel spins, rougher runs with fewer k-points give the states these energies in meV per Fe, by the share of Fe–Fe pairs that are opposed: this order (none at 2.44 Å and all at 4.16 Å), −69; none at 2.44 Å and 3/4 at 4.16 Å, −62; none at 2.44 Å and half at 4.16 Å, −42; parallel, 0; all at 2.44 Å and all at 4.16 Å, +220. With the full k-points, and relaxed only where that promised a gain, this state lies 68 meV per Fe below parallel spins. Relaxing this order promised next to no gain, so its structure is the one to which the parallel start relaxed. The list leaves out further states, from +26 up.", "Band gap (r²SCAN+rVV10): none, so it is a metal. Its electrons could fill whole bands, but these overlap the next by at least 0.80 eV. The density of states at the Fermi level, averaged over about 0.1 eV, is 0.15 per eV per atom."]}, "run_times": {"this_calculation": ["r²SCAN+rVV10 single point, 14 runs: from 4 s (6 atoms, 5×5×5 k-mesh, spin-polarised) to 14 s (12 atoms, 180 k-points, spin-polarised, light settings) on 4 vCPUs, summing to 2.1 min.", "r²SCAN+rVV10 single point, 10 runs (spin-polarised): from 4 s (12 atoms, 180 k-points, light settings) to 34 s (24 atoms, 294 k-points) on 16 vCPUs, summing to 1.9 min.", "r²SCAN+rVV10 relaxation, 4 runs (spin-polarised): from 10 s (6 atoms, 8×8×8 k-mesh, 7 steps) to 25 s (6 atoms, 10×10×10 k-mesh, 5 steps) on 16 vCPUs, summing to 66 s.", "r²SCAN+rVV10 single point with band energies, 4 runs (12 atoms, 500 k-points, spin-polarised): from 11 s (bands at 6 k-points) to 41 s (bands at 427 k-points) on 16 vCPUs, summing to 83 s.", "Together these used 78 vCPU-minutes."]}}